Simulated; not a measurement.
{"formula": "Sn2O(CN2)", "space_group": "Pccn", "property": "point defect", "of": {"defect": "O vacancy"}, "method": {"name": "HSE06 supercell at one k-point, with the atoms held where r²SCAN left them after a search in PBEsol, and corrected for its size", "program": "VASP 6.6.1, with our DFT code for the band gap and the permittivities, and pydefect 0.10.1 for the correction", "known_error": "Seven anion vacancies' levels were 0.5 eV from measured ones on average."}, "notes": ["Charges from +2 to 0 were calculated, in a supercell of 96 atoms whose images lie 11.1 Å apart. There, at one mean-value k-point, away from Γ, VASP relaxed seven defect structures with PBEsol, and then, with r²SCAN, the best at each charge that the defect held. A relaxation stops, often at its first step in the second functional, once it is predicted to gain under 4 meV more in the first or 8 meV in the second, and that gain is counted. One that runs out of steps may have up to 50 meV left. The size correction (after Kumagai and Oba) uses a static permittivity of 12 to 69 by axis.", "VASP then ran HSE06 on three of the defect's structures and on the perfect cell, with the atoms held. Those are the states that were stable in r²SCAN or might become so, and the hybrid hasn't tested any other charge. The valence-band top is the perfect cell's highest level, moved by r²SCAN's step from its k-point to the true top, and the gap of 2.0 eV is HSE06's by our DFT code. These values leave out spin–orbit coupling, which hardly changes the ground state's gap.", "The remaining notes are on the crystal's structure and ground state.", "The gap in r²SCAN is typically 20 to 30% too narrow, by our tests."], "caution": "Some of these results are doubtful; see the notes after them.", "structure": {"cell": {"a": 5.46, "b": 13.506, "c": 5.561}, "sites": [["Sn", "8e", 0.0476, 0.1505, 0.4651], ["C", "4a", 0, 0, 0], ["O", "4c", 0.25, 0.25, 0.2504], ["N", "8e", 0.1231, 0.0665, 0.0874]], "relaxed_in": "r²SCAN", "starting_structure": "a calculated one from the Materials Cloud three-dimensional crystals database, as copied in the data set Massive Atomic Diversity"}, "values": {"host_band_gap_eV": 2.0, "stable_charges": [2, 1, 0], "further_charges_may_be_stable": true, "transition_levels": [{"charges": "+2/+1", "above_valence_band_eV": 0.48, "below_conduction_band_eV": 1.51}, {"charges": "+1/0", "above_valence_band_eV": 0.61, "below_conduction_band_eV": 1.39}]}, "ground_state": {"method": "r²SCAN", "program": "our DFT code", "energy_above_hull_meV_per_atom": 78, "magnetic_order": "none"}, "notes_on_the_results": {"notes": ["As the Fermi level rises through the gap, the defect's charge goes from +2 to +1, then 0. (+2/+1) lies 0.48 eV above the valence-band top and 1.51 eV below the conduction-band bottom. (+1/0) lies 0.61 eV above the valence-band top and 1.39 eV below the conduction-band bottom. No negative state was found to be stable in the gap.", "Counting from the valence-band top, the study from r²SCAN's energies, in the same gap, has (+2/+1) at 0.40 eV; (+1/0) at 0.58 eV.", "At a charge of +2, its 4 nearest Sn (at first 2.11 to 2.35 Å away) move about 0.3 Å outwards. At a charge of +1, with one unpaired electron and 70% of the atoms' spin on two Sn, its 4 nearest Sn (at first 2.11 to 2.35 Å away) move by up to 0.2 Å outwards and 0.2 Å inwards. At a charge of 0, its 4 nearest Sn (at first 2.11 to 2.35 Å away) move by up to 0.1 Å outwards and 0.3 Å inwards.", "No run was made at a negative charge, since the search stops where PBEsol shows no level of the defect's own for more electrons, so such a state isn't ruled out.", "The study in r²SCAN has these doubts, which the hybrid hasn't tested. With the Fermi level at the conduction-band bottom, N on O's site and a distant vacancy of N together cost 0.7 eV less, so there this vacancy may turn into such a pair.", "The charge +1 is stable by only 0.07 eV, which is within this method's error, so it may not be stable at all."]}, "run_times": {"this_property": ["Our DFT code, r²SCAN single point (24 atoms, 24 k-points): 17 s on 4 vCPUs (AMD EPYC).", "Our DFT code, HSE06 single point with band energies (24 atoms, 24 k-points, bands at 3 k-points): 3.6 min on 16 vCPUs (AMD EPYC).", "Our DFT code, r²SCAN single point with band energies (24 atoms, 64 k-points, bands at 4 k-points): 27 s on 4 vCPUs (AMD EPYC).", "Our DFT code, r²SCAN DFPT Γ-point phonons, permittivity and Born charges with their ground state (24 atoms, 40 k-points, further k-points of its own for the field's response): 1.8 min on 16 vCPUs (AMD EPYC).", "Our DFT code, r²SCAN DFPT Γ-point phonons with their ground state (24 atoms, 168 k-points): 3.5 min on 16 vCPUs (AMD EPYC).", "pydefect, finite-size charge corrections, 8 runs: 3 s each on 4 vCPUs (AMD EPYC), summing to 24 s.", "Its runs, timed or not, include those on the perfect crystal, and the semilocal search for the defect's structures."]}}